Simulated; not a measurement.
{"formula": "Ho5PdSb2", "space_group": "Pnma", "property": "orbital make-up of the electronic states", "method": {"name": "r²SCAN+rVV10, with Löwdin's projections of the states", "program": "our DFT code", "known_error": "In our tests on 61 crystals, our DFT code and VASP agreed within 0.05 eV on a centre and 1 point on a share nine times in ten, but another choice of orbitals often changes a share by 10 to 60% of itself, and typically moves a centre by 0.1 eV, or by 0.3 for an early metal's d and 0.7 for a metal's p."}, "notes": ["Our DFT code projects the states on free atoms' orbitals, made orthogonal by Löwdin's method, and our own script averages over energy, so counts and shares are approximate.", "A shell's centre is the mean energy of the middle 80% of its filled states, over all its element's atoms, and its marks are the means around their 10% and 90% points. Its count includes its share of the bonds, so a formally empty shell has one too.", "Energies are from the Fermi level, and states are counted down to −12 eV, or −17 for Ho 5d, Sb 5s and Sb 5p. A shell may have gaps between its marks, so its centre is a mean and needn't be a level. Weight in a distant band can pull a mark far out, and the centre too.", "Densities of states are of both spins, and are converged to about 5%, except beside narrow peaks and in dips. Those at the Fermi level are averaged over about 0.1 eV, so beside a steep edge they take in its tail.", "The rest of the states lies in shells that aren't named, such as most elements' outer s, or in no orbital, as between the atoms. Most metals' empty p shells aren't projected on, so their neighbours' counts and shares take in part of that weight.", "The d shell of Ho is wide enough to take in part of the neighbours' states, so its weight in the filled states and at the Fermi level can be too high.", "These states are calculated without spin–orbit coupling, which would split Sb 5p.", "The remaining notes are on the crystal's structure and ground state.", "Ho is calculated as trivalent, with its 4f electrons held in the core, so their moment and levels are left out. Its PAW file is pslibrary's, regenerated with an added f projector that was set by agreement with VASP.", "The ground state's values with spin–orbit coupling are our DFT code's without it, plus the changes that VASP finds in r²SCAN, since our DFT code can't add it with our PAW files that hold 4f electrons in the core."], "caution": "The crystal's structure or ground state is in some doubt; see the notes after the results.", "structure": {"cell": {"a": 12.052, "b": 8.787, "c": 7.898}, "sites": [["Ho", "4c", 0.0005, 0.25, 0.0402], ["Ho", "4c", 0.2129, 0.25, 0.3335], ["Ho", "4c", 0.3013, 0.25, 0.8618], ["Ho", "8d", 0.0689, 0.0453, 0.6826], ["Pd", "4c", 0.4851, 0.25, 0.0816], ["Sb", "8d", 0.1735, 0.5072, 0.0642]], "relaxed_in": "r²SCAN+rVV10", "starting_structure": "a calculated one from the Materials Project"}, "values": {"filled_shells": {"Ho 5d": {"electrons_per_atom": 2.1, "centre_eV": -2.12, "lower_mark_eV": -5.7, "upper_mark_eV": -0.3}, "Pd 4d": {"electrons_per_atom": 9.1, "centre_eV": -3.91, "lower_mark_eV": -4.2, "upper_mark_eV": -3.4}, "Sb 5s": {"electrons_per_atom": 1.5, "centre_eV": -10.01, "lower_mark_eV": -10.5, "upper_mark_eV": -8.7}, "Sb 5p": {"electrons_per_atom": 3.8, "centre_eV": -3.25, "lower_mark_eV": -4.7, "upper_mark_eV": -2.0}}, "states_at_the_fermi_level_per_eV_per_atom": 0.55, "mean_states_per_eV_per_atom_in_ranges_from_the_fermi_level": {"−1.5 to 0 eV": 0.56, "−0.3 to 0 eV": 0.66, "0 to 0.3 eV": 0.76, "0 to 1.5 eV": 0.81}, "shares_at_the_fermi_level_percent": {"Ho 5d": 77, "Sb 5p": 3, "Pd 4d": 3, "the rest": 17}, "states_at_the_fermi_level_per_eV_per_atom_of_its_element": {"Ho 5d": 0.67, "Pd 4d": 0.12, "Sb 5s": 0.007, "Sb 5p": 0.076}}, "ground_state": {"method": "r²SCAN+rVV10", "program": "our DFT code", "energy_above_hull_meV_per_atom": 0, "magnetic_order_without_4f_moments": "ferromagnetic", "kind_of_order_is_decided_in_this_method": false}, "notes_on_the_results": {"notes": ["Within 1.5 eV of the Fermi level the density of states, per eV and atom and averaged over about 0.1 eV, is highest (0.98) at +0.55 eV. Within 1.5 eV of the Fermi level it is lowest (0.28) at the lower end of that range.", "The remaining notes are on the crystal's structure and ground state.", "The magnetic order is undecided, since a rougher run with opposed spins, which are slight within the atomic spheres, ended near or below parallel spins and wasn't followed up. DFT often gives a metal weak moments, outside its 4f shells, that the real one lacks, so this one's may not be real. In the real crystal, ordered 4f spins can induce such weak moments, and set their order."]}, "run_times": {"this_property": ["Our DFT code, r²SCAN+rVV10 single point with density of states (32 atoms, 60 k-points, 432-point k-mesh for the density of states, spin-polarised): 19 min on 16 vCPUs (Intel Xeon)."]}}